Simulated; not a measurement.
{"formula": "Cu4CdZnSn2S8", "space_group": "P-42m", "property": "point defect", "of": {"defect": "Zn on Cu's site"}, "method": {"name": "HSE06 supercell at one k-point, with the atoms held where r²SCAN left them after a search in PBEsol, and corrected for its size", "program": "VASP 6.6.1, with our DFT code for the band gap and the permittivities, and pydefect 0.10.1 for the correction"}, "notes": ["Only the nearest neighbours are listed, so longer bonds may be left out.", "A shallow level's depth isn't the hybrid's own, since the model takes its mass and permittivity from the study in r²SCAN.", "The remaining notes are on the crystal's structure and ground state.", "r²SCAN puts Cu's and Ag's filled d levels too high, so such a compound's gap is typically 0.6 to 1.1 eV too narrow, and can close."], "caution": "Some of these results are doubtful; see the notes after them.", "structure": {"cell": {"a": 5.488, "c": 10.894}, "sites": [["Cu", "4m", 0, 0.5, 0.256], ["Cd", "1a", 0, 0, 0], ["Zn", "1b", 0.5, 0.5, 0.5], ["Sn", "1c", 0, 0, 0.5], ["Sn", "1d", 0.5, 0.5, 0], ["S", "4n", 0.2569, 0.2569, 0.142], ["S", "4n", 0.2558, 0.2558, 0.6303]], "relaxed_in": "r²SCAN", "starting_structure": "a calculated one from the Materials Project"}, "values": {"host_band_gap_eV": 1.14, "stable_charges": [1, 0], "transition_levels": [{"charges": "+1/0", "above_valence_band_eV": 1.12, "below_conduction_band_eV": 0.01, "kind": "shallow donor"}]}, "ground_state": {"method": "r²SCAN", "program": "our DFT code", "energy_above_hull_meV_per_atom": 10, "magnetic_order": "none"}, "notes_on_the_results": {"notes": ["Charges from +1 to −1 were calculated, in a supercell of 64 atoms whose images lie 11.0 Å apart. There, at one mean-value k-point, away from Γ, VASP relaxed eleven defect structures with PBEsol, and then, with r²SCAN, the best at each charge that the defect held. A relaxation stops, often at its first step in the second functional, once it is predicted to gain under 4 meV more in the first or 8 meV in the second, and that gain is counted. One that runs out of steps may have up to 50 meV left. The size correction (after Kumagai and Oba) uses a static permittivity of 11.0 to 11.5 by axis, from our DFT code's perturbation theory with r²SCAN. That functional gives this crystal a direct gap of only 0.31 eV, so the permittivity is a rough one, from a coarse k-mesh that avoids the points of high symmetry.", "VASP then ran HSE06 on three of the defect's structures and on the perfect cell, with the atoms held. Those are the states that were stable in r²SCAN or might become so, and the hybrid hasn't tested any other charge. The valence-band top is the perfect cell's highest level, moved by r²SCAN's step from its k-point to the true top, and the gap of 1.1 eV is HSE06's by our DFT code. These values leave out spin–orbit coupling, which narrows the ground state's gap by 0.02 eV.", "As the Fermi level rises through the gap, the defect's charge goes from +1 to 0. (+1/0) is shallow: no deeper state of its electron was found, and a hydrogen-like model with a calculated band mass of 0.13 free-electron masses binds it by roughly 0.014 eV. No negative state was found to be stable in the gap (though the crossing (+1/−1) lies only 0.28 eV inside the conduction band).", "Counting from the valence-band top, the study from r²SCAN's energies, in the same gap, has (+1/0) shallow, about 0.014 eV from the conduction-band bottom by a hydrogen-like model.", "At a charge of +1, it has 4 S at 2.36 Å, where Cu had 4 S at 2.30 Å.", "In HSE06 some of the charge is in a band at a charge of 0, so that state is left out.", "At a charge of −1 the extra electrons spread widely from each of the search's usual starting structures that settled in PBEsol, whose conduction band lies too low. So four distorted starting structures were relaxed again at a k-point where that band lies 0.30 eV higher. The lowest structure that kept those electrons localised was relaxed in r²SCAN at the usual k-point, and kept them there too.", "These further numbers aren't settled. A state at a charge of 0 isn't counted, since some of the charge is in a band. If it is counted, then by HSE06's own states, at +1, 0 and −1, (+1/0) lies 0.51 eV inside the conduction band. The energy of so spread an electron depends on the cell. At its one k-point, the perfect crystal's lowest empty level lies 0.74 eV above the conduction-band bottom, and the electron gains up to 0.10 eV by exchange with itself."], "on_the_method": {"known_error": "This sort of defect wasn't checked systematically, but donors' levels deeper than 0.1 eV were 0.3 eV from measured ones on average, and anion vacancies' 0.5 eV."}}, "run_times": {"this_property": ["Our DFT code, r²SCAN single point (16 atoms, 36 k-points): 11 s on 4 vCPUs (Intel Xeon).", "Our DFT code, HSE06 single point with band energies (16 atoms, 75 k-points, bands at 4 k-points): 4.2 min on 16 vCPUs (Intel Xeon).", "Our DFT code, r²SCAN single point with band energies (16 atoms, 64 k-points, bands at 4 k-points): 12 s on 4 vCPUs (Intel Xeon).", "Our DFT code, r²SCAN DFPT permittivity and Born charges with their ground state (16 atoms, 32 k-points): 3.0 min on 16 vCPUs (Intel Xeon).", "Our DFT code, r²SCAN DFPT Γ-point phonons with their ground state (16 atoms, 32 k-points): 17 min on 16 vCPUs (Intel Xeon).", "pydefect, finite-size charge corrections, 14 runs: 2 to 4 s each on 4 vCPUs (AMD EPYC), summing to 42 s.", "Its runs, timed or not, include those on the perfect crystal, and the semilocal search for the defect's structures."]}}